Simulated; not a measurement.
{"series": "dissociative adsorption, as the face changes (reaction: H₂O(g) → OH* + H*; crystal: Si; cover of the other sites: H)", "what_changes": "the face", "about": "These values are gathered from the members' own records, and the series may have further members that aren't given here. A pair of members is compared in the methods that have both. The methods disagree on it if two put it in opposite orders, each by more than any stated margin, and it's otherwise too close to tell if one is within that margin. Signs are counted likewise. A percentage is null where the mean size is within the margin. Agreement between methods doesn't show that they're right.", "quantities": [{"quantity": "the barrier from the lowest earlier minimum on the surface to the saddle, in eV", "methods_and_checks": [{"for": ["(001)-2×1 with rebonded SB steps, at two neighbouring rebonded atoms at a step's foot (bare Si and bare Si)", "(001)-2×1 with unrebonded SB steps, at two neighbouring atoms of a step's edge (bare Si and bare Si)", "(111), at two neighbouring top atoms (bare Si and bare Si)"], "about": "Plane-wave PAW DFT on slabs in the DFT code, with no zero-point terms. A learned potential proposed the structures, r²SCAN+rVV10 converged them, and any other method is a single point on those. This sort of step missed our check against measurements. Against 3 measured activation energies of hydrides' and HCl's sticking on Si(001) and Ge(001), with zero-point terms added and the lowest of our mechanisms for each, r²SCAN+rVV10 was off by 0.33 eV on average (98% of their mean size), and too low in each. On the same structures the error was 0.26 eV (77%) in HSE06-D3(BJ), 0.21 eV (62%) in rev-vdW-DF2, 0.19 eV (57%) in RPBE. An apparent activation energy of sticking is only a rough measure of the saddle's energy from the gas. RPBE has no dispersion term, so can put a state that dispersion binds, as it does a large adsorbed molecule, far too high. The methods' agreement is therefore also counted without it."}, {"for": ["(001)-2×1, at the two atoms of one dimer (bare Si and bare Si)", "(110), at two bonded surface atoms (bare Si and bare Si)"], "about": "Plane-wave PAW DFT on slabs in the DFT code, with no zero-point terms. A learned potential proposed the structures, r²SCAN+rVV10 converged them, and any other method is a single point on those. This sort of step missed our check against measurements. Against 3 measured activation energies of hydrides' and HCl's sticking on Si(001) and Ge(001), with zero-point terms added and the lowest of our mechanisms for each, r²SCAN+rVV10 was off by 0.33 eV on average (98% of their mean size), and too low in each. On the same structures the error was 0.26 eV (77%) in HSE06-D3(BJ), 0.21 eV (62%) in rev-vdW-DF2, 0.19 eV (57%) in RPBE. An apparent activation energy of sticking is only a rough measure of the saddle's energy from the gas. RPBE has no dispersion term, so can put a state that dispersion binds, as it does a large adsorbed molecule, far too high. The methods' agreement is therefore also counted without it. A value “on a cluster” is a hybrid's on the slab, corrected to the named method on a cluster that is cut from it, and so isn't independent of that hybrid's."}], "members": [{"member": "(001)-2×1 with rebonded SB steps, at two neighbouring rebonded atoms at a step's foot (bare Si and bare Si)", "note": "No path was found."}, {"member": "(001)-2×1 with unrebonded SB steps, at two neighbouring atoms of a step's edge (bare Si and bare Si)", "note": "Its own record lists a doubt.", "r²SCAN+rVV10": 0.07, "HSE06-D3(BJ)": 0.13, "rev-vdW-DF2": 0.06, "RPBE": 0.09}, {"member": "(001)-2×1, at the two atoms of one dimer (bare Si and bare Si)", "r²SCAN+rVV10": 0.21, "CCSD(T) on a cluster": 0.36, "HSE06-D3(BJ)": 0.29, "rev-vdW-DF2": 0.22, "RPBE": 0.26, "ωB97M-V on a cluster": 0.38}, {"member": "(110), at two bonded surface atoms (bare Si and bare Si)", "r²SCAN+rVV10": 0.52, "CCSD(T) on a cluster": 0.69, "HSE06-D3(BJ)": 0.62, "rev-vdW-DF2": 0.54, "RPBE": 0.53, "ωB97M-V on a cluster": 0.74}, {"member": "(111), at two neighbouring top atoms (bare Si and bare Si)", "note": "Its own record lists a doubt.", "r²SCAN+rVV10": 0.04, "HSE06-D3(BJ)": 0.09, "rev-vdW-DF2": 0.04, "RPBE": 0.07}], "agreement": {"margin": 0.03, "all methods but RPBE and CCSD(T) on a cluster and ωB97M-V on a cluster": {"on_each_member's_sign": {"agree": 4, "disagree": 0}, "on_each_pair's_order": {"agree": 5, "disagree": 0, "too_close_to_tell": 1}}, "all methods": {"on_each_member's_sign": {"agree": 4, "disagree": 0}, "on_each_pair's_order": {"agree": 5, "disagree": 0, "too_close_to_tell": 1}}, "HSE06-D3(BJ) against r²SCAN+rVV10": {"on_each_member's_sign": {"agree": 4, "disagree": 0}, "on_each_pair's_order": {"agree": 5, "disagree": 0, "too_close_to_tell": 1}, "mean_difference": 0.0725, "mean_absolute_difference_as_percent_of_the_mean_size": 34.5, "mean_absolute_difference_in_changes_between_members_as_percent_of_their_mean_size": 10.8}, "rev-vdW-DF2 against r²SCAN+rVV10": {"on_each_member's_sign": {"agree": 4, "disagree": 0}, "on_each_pair's_order": {"agree": 5, "disagree": 0, "too_close_to_tell": 1}, "mean_difference": 0.005, "mean_absolute_difference_as_percent_of_the_mean_size": 4.8, "mean_absolute_difference_in_changes_between_members_as_percent_of_their_mean_size": 6.3}, "RPBE against r²SCAN+rVV10": {"on_each_member's_sign": {"agree": 4, "disagree": 0}, "on_each_pair's_order": {"agree": 5, "disagree": 0, "too_close_to_tell": 1}, "mean_difference": 0.0275, "mean_absolute_difference_as_percent_of_the_mean_size": 13.1, "mean_absolute_difference_in_changes_between_members_as_percent_of_their_mean_size": 8.2}, "CCSD(T) on a cluster against r²SCAN+rVV10": {"on_each_member's_sign": {"agree": 2, "disagree": 0}, "on_each_pair's_order": {"agree": 1, "disagree": 0}, "mean_difference": 0.16, "mean_absolute_difference_as_percent_of_the_mean_size": 43.8, "mean_absolute_difference_in_changes_between_members_as_percent_of_their_mean_size": 6.5}, "ωB97M-V on a cluster against r²SCAN+rVV10": {"on_each_member's_sign": {"agree": 2, "disagree": 0}, "on_each_pair's_order": {"agree": 1, "disagree": 0}, "mean_difference": 0.195, "mean_absolute_difference_as_percent_of_the_mean_size": 53.4, "mean_absolute_difference_in_changes_between_members_as_percent_of_their_mean_size": 16.1}}}, {"quantity": "the largest rise on the whole way from the reactants to the products, any desorption included, in eV", "methods_and_checks": [{"for": ["(001)-2×1 with rebonded SB steps, at two neighbouring rebonded atoms at a step's foot (bare Si and bare Si)", "(001)-2×1 with unrebonded SB steps, at two neighbouring atoms of a step's edge (bare Si and bare Si)", "(111), at two neighbouring top atoms (bare Si and bare Si)"], "about": "Plane-wave PAW DFT on slabs in the DFT code, with no zero-point terms. A learned potential proposed the structures, r²SCAN+rVV10 converged them, and any other method is a single point on those. This sort of step missed our check against measurements. Against 3 measured activation energies of hydrides' and HCl's sticking on Si(001) and Ge(001), with zero-point terms added and the lowest of our mechanisms for each, r²SCAN+rVV10 was off by 0.33 eV on average (98% of their mean size), and too low in each. On the same structures the error was 0.26 eV (77%) in HSE06-D3(BJ), 0.21 eV (62%) in rev-vdW-DF2, 0.19 eV (57%) in RPBE. An apparent activation energy of sticking is only a rough measure of the saddle's energy from the gas. RPBE has no dispersion term, so can put a state that dispersion binds, as it does a large adsorbed molecule, far too high. The methods' agreement is therefore also counted without it."}, {"for": ["(001)-2×1, at the two atoms of one dimer (bare Si and bare Si)", "(110), at two bonded surface atoms (bare Si and bare Si)"], "about": "Plane-wave PAW DFT on slabs in the DFT code, with no zero-point terms. A learned potential proposed the structures, r²SCAN+rVV10 converged them, and any other method is a single point on those. This sort of step missed our check against measurements. Against 3 measured activation energies of hydrides' and HCl's sticking on Si(001) and Ge(001), with zero-point terms added and the lowest of our mechanisms for each, r²SCAN+rVV10 was off by 0.33 eV on average (98% of their mean size), and too low in each. On the same structures the error was 0.26 eV (77%) in HSE06-D3(BJ), 0.21 eV (62%) in rev-vdW-DF2, 0.19 eV (57%) in RPBE. An apparent activation energy of sticking is only a rough measure of the saddle's energy from the gas. RPBE has no dispersion term, so can put a state that dispersion binds, as it does a large adsorbed molecule, far too high. The methods' agreement is therefore also counted without it. A value “on a cluster” is a hybrid's on the slab, corrected to the named method on a cluster that is cut from it, and so isn't independent of that hybrid's."}], "members": [{"member": "(001)-2×1 with rebonded SB steps, at two neighbouring rebonded atoms at a step's foot (bare Si and bare Si)", "note": "No path was found."}, {"member": "(001)-2×1 with unrebonded SB steps, at two neighbouring atoms of a step's edge (bare Si and bare Si)", "note": "Its own record lists a doubt.", "r²SCAN+rVV10": 0.07, "HSE06-D3(BJ)": 0.13, "rev-vdW-DF2": 0.06, "RPBE": 0.09}, {"member": "(001)-2×1, at the two atoms of one dimer (bare Si and bare Si)", "r²SCAN+rVV10": 0.21, "CCSD(T) on a cluster": 0.36, "HSE06-D3(BJ)": 0.29, "rev-vdW-DF2": 0.22, "RPBE": 0.26, "ωB97M-V on a cluster": 0.38}, {"member": "(110), at two bonded surface atoms (bare Si and bare Si)", "r²SCAN+rVV10": 0.52, "CCSD(T) on a cluster": 0.69, "HSE06-D3(BJ)": 0.62, "rev-vdW-DF2": 0.54, "RPBE": 0.53, "ωB97M-V on a cluster": 0.74}, {"member": "(111), at two neighbouring top atoms (bare Si and bare Si)", "note": "Its own record lists a doubt.", "r²SCAN+rVV10": 0.04, "HSE06-D3(BJ)": 0.09, "rev-vdW-DF2": 0.04, "RPBE": 0.07}], "agreement": {"margin": 0.03, "all methods but RPBE and CCSD(T) on a cluster and ωB97M-V on a cluster": {"on_each_member's_sign": {"agree": 4, "disagree": 0}, "on_each_pair's_order": {"agree": 5, "disagree": 0, "too_close_to_tell": 1}}, "all methods": {"on_each_member's_sign": {"agree": 4, "disagree": 0}, "on_each_pair's_order": {"agree": 5, "disagree": 0, "too_close_to_tell": 1}}, "HSE06-D3(BJ) against r²SCAN+rVV10": {"on_each_member's_sign": {"agree": 4, "disagree": 0}, "on_each_pair's_order": {"agree": 5, "disagree": 0, "too_close_to_tell": 1}, "mean_difference": 0.0725, "mean_absolute_difference_as_percent_of_the_mean_size": 34.5, "mean_absolute_difference_in_changes_between_members_as_percent_of_their_mean_size": 10.8}, "rev-vdW-DF2 against r²SCAN+rVV10": {"on_each_member's_sign": {"agree": 4, "disagree": 0}, "on_each_pair's_order": {"agree": 5, "disagree": 0, "too_close_to_tell": 1}, "mean_difference": 0.005, "mean_absolute_difference_as_percent_of_the_mean_size": 4.8, "mean_absolute_difference_in_changes_between_members_as_percent_of_their_mean_size": 6.3}, "RPBE against r²SCAN+rVV10": {"on_each_member's_sign": {"agree": 4, "disagree": 0}, "on_each_pair's_order": {"agree": 5, "disagree": 0, "too_close_to_tell": 1}, "mean_difference": 0.0275, "mean_absolute_difference_as_percent_of_the_mean_size": 13.1, "mean_absolute_difference_in_changes_between_members_as_percent_of_their_mean_size": 8.2}, "CCSD(T) on a cluster against r²SCAN+rVV10": {"on_each_member's_sign": {"agree": 2, "disagree": 0}, "on_each_pair's_order": {"agree": 1, "disagree": 0}, "mean_difference": 0.16, "mean_absolute_difference_as_percent_of_the_mean_size": 43.8, "mean_absolute_difference_in_changes_between_members_as_percent_of_their_mean_size": 6.5}, "ωB97M-V on a cluster against r²SCAN+rVV10": {"on_each_member's_sign": {"agree": 2, "disagree": 0}, "on_each_pair's_order": {"agree": 1, "disagree": 0}, "mean_difference": 0.195, "mean_absolute_difference_as_percent_of_the_mean_size": 53.4, "mean_absolute_difference_in_changes_between_members_as_percent_of_their_mean_size": 16.1}}}, {"quantity": "the saddle's energy from the gas, in eV", "methods_and_checks": [{"for": ["(001)-2×1 with rebonded SB steps, at two neighbouring rebonded atoms at a step's foot (bare Si and bare Si)", "(001)-2×1 with unrebonded SB steps, at two neighbouring atoms of a step's edge (bare Si and bare Si)", "(111), at two neighbouring top atoms (bare Si and bare Si)"], "about": "Plane-wave PAW DFT on slabs in the DFT code, with no zero-point terms. A learned potential proposed the structures, r²SCAN+rVV10 converged them, and any other method is a single point on those. This sort of step missed our check against measurements. Against 3 measured activation energies of hydrides' and HCl's sticking on Si(001) and Ge(001), with zero-point terms added and the lowest of our mechanisms for each, r²SCAN+rVV10 was off by 0.33 eV on average (98% of their mean size), and too low in each. On the same structures the error was 0.26 eV (77%) in HSE06-D3(BJ), 0.21 eV (62%) in rev-vdW-DF2, 0.19 eV (57%) in RPBE. An apparent activation energy of sticking is only a rough measure of the saddle's energy from the gas. RPBE has no dispersion term, so can put a state that dispersion binds, as it does a large adsorbed molecule, far too high. The methods' agreement is therefore also counted without it."}, {"for": ["(001)-2×1, at the two atoms of one dimer (bare Si and bare Si)", "(110), at two bonded surface atoms (bare Si and bare Si)"], "about": "Plane-wave PAW DFT on slabs in the DFT code, with no zero-point terms. A learned potential proposed the structures, r²SCAN+rVV10 converged them, and any other method is a single point on those. This sort of step missed our check against measurements. Against 3 measured activation energies of hydrides' and HCl's sticking on Si(001) and Ge(001), with zero-point terms added and the lowest of our mechanisms for each, r²SCAN+rVV10 was off by 0.33 eV on average (98% of their mean size), and too low in each. On the same structures the error was 0.26 eV (77%) in HSE06-D3(BJ), 0.21 eV (62%) in rev-vdW-DF2, 0.19 eV (57%) in RPBE. An apparent activation energy of sticking is only a rough measure of the saddle's energy from the gas. RPBE has no dispersion term, so can put a state that dispersion binds, as it does a large adsorbed molecule, far too high. The methods' agreement is therefore also counted without it. A value “on a cluster” is a hybrid's on the slab, corrected to the named method on a cluster that is cut from it, and so isn't independent of that hybrid's."}], "members": [{"member": "(001)-2×1 with rebonded SB steps, at two neighbouring rebonded atoms at a step's foot (bare Si and bare Si)", "note": "No path was found."}, {"member": "(001)-2×1 with unrebonded SB steps, at two neighbouring atoms of a step's edge (bare Si and bare Si)", "note": "Its own record lists a doubt.", "r²SCAN+rVV10": -0.82, "HSE06-D3(BJ)": -0.76, "rev-vdW-DF2": -0.93, "RPBE": -0.38}, {"member": "(001)-2×1, at the two atoms of one dimer (bare Si and bare Si)", "r²SCAN+rVV10": -0.57, "CCSD(T) on a cluster": -0.31, "HSE06-D3(BJ)": -0.46, "rev-vdW-DF2": -0.45, "RPBE": -0.09, "ωB97M-V on a cluster": -0.44}, {"member": "(110), at two bonded surface atoms (bare Si and bare Si)", "r²SCAN+rVV10": -0.44, "CCSD(T) on a cluster": -0.16, "HSE06-D3(BJ)": -0.27, "rev-vdW-DF2": -0.3, "RPBE": 0.11, "ωB97M-V on a cluster": -0.23}, {"member": "(111), at two neighbouring top atoms (bare Si and bare Si)", "note": "Its own record lists a doubt.", "r²SCAN+rVV10": -0.77, "HSE06-D3(BJ)": -0.68, "rev-vdW-DF2": -0.88, "RPBE": -0.43}], "agreement": {"margin": 0.03, "all methods but RPBE and CCSD(T) on a cluster and ωB97M-V on a cluster": {"on_each_member's_sign": {"agree": 4, "disagree": 0}, "on_each_pair's_order": {"agree": 6, "disagree": 0}}, "all methods": {"on_each_member's_sign": {"agree": 3, "disagree": 1}, "on_each_pair's_order": {"agree": 5, "disagree": 1}}, "HSE06-D3(BJ) against r²SCAN+rVV10": {"on_each_member's_sign": {"agree": 4, "disagree": 0}, "on_each_pair's_order": {"agree": 6, "disagree": 0}, "mean_difference": 0.107, "mean_absolute_difference_as_percent_of_the_mean_size": 16.5, "mean_absolute_difference_in_changes_between_members_as_percent_of_their_mean_size": 26.1}, "rev-vdW-DF2 against r²SCAN+rVV10": {"on_each_member's_sign": {"agree": 4, "disagree": 0}, "on_each_pair's_order": {"agree": 6, "disagree": 0}, "mean_difference": 0.01, "mean_absolute_difference_as_percent_of_the_mean_size": 18.5, "mean_absolute_difference_in_changes_between_members_as_percent_of_their_mean_size": 73.1}, "RPBE against r²SCAN+rVV10": {"on_each_member's_sign": {"agree": 3, "disagree": 1}, "on_each_pair's_order": {"agree": 5, "disagree": 1}, "mean_difference": 0.453, "mean_absolute_difference_as_percent_of_the_mean_size": 69.6, "mean_absolute_difference_in_changes_between_members_as_percent_of_their_mean_size": 50.0}, "CCSD(T) on a cluster against r²SCAN+rVV10": {"on_each_member's_sign": {"agree": 2, "disagree": 0}, "on_each_pair's_order": {"agree": 1, "disagree": 0}, "mean_difference": 0.27, "mean_absolute_difference_as_percent_of_the_mean_size": 53.5, "mean_absolute_difference_in_changes_between_members_as_percent_of_their_mean_size": 15.4}, "ωB97M-V on a cluster against r²SCAN+rVV10": {"on_each_member's_sign": {"agree": 2, "disagree": 0}, "on_each_pair's_order": {"agree": 1, "disagree": 0}, "mean_difference": 0.17, "mean_absolute_difference_as_percent_of_the_mean_size": 33.7, "mean_absolute_difference_in_changes_between_members_as_percent_of_their_mean_size": 61.5}}}, {"quantity": "the adsorption energy, in eV", "methods_and_checks": [{"for": ["(001)-2×1 with rebonded SB steps, at two neighbouring rebonded atoms at a step's foot (bare Si and bare Si)", "(001)-2×1 with unrebonded SB steps, at two neighbouring atoms of a step's edge (bare Si and bare Si)", "(111), at two neighbouring top atoms (bare Si and bare Si)"], "about": "Plane-wave PAW DFT on slabs in the DFT code, with no zero-point terms. A learned potential proposed the structures, r²SCAN+rVV10 converged them, and any other method is a single point on those. This sort of step missed our check against measurements. Against 3 measured activation energies of hydrides' and HCl's sticking on Si(001) and Ge(001), with zero-point terms added and the lowest of our mechanisms for each, r²SCAN+rVV10 was off by 0.33 eV on average (98% of their mean size), and too low in each. On the same structures the error was 0.26 eV (77%) in HSE06-D3(BJ), 0.21 eV (62%) in rev-vdW-DF2, 0.19 eV (57%) in RPBE. An apparent activation energy of sticking is only a rough measure of the saddle's energy from the gas. RPBE has no dispersion term, so can put a state that dispersion binds, as it does a large adsorbed molecule, far too high. The methods' agreement is therefore also counted without it."}, {"for": ["(001)-2×1, at the two atoms of one dimer (bare Si and bare Si)", "(110), at two bonded surface atoms (bare Si and bare Si)"], "about": "Plane-wave PAW DFT on slabs in the DFT code, with no zero-point terms. A learned potential proposed the structures, r²SCAN+rVV10 converged them, and any other method is a single point on those. This sort of step missed our check against measurements. Against 3 measured activation energies of hydrides' and HCl's sticking on Si(001) and Ge(001), with zero-point terms added and the lowest of our mechanisms for each, r²SCAN+rVV10 was off by 0.33 eV on average (98% of their mean size), and too low in each. On the same structures the error was 0.26 eV (77%) in HSE06-D3(BJ), 0.21 eV (62%) in rev-vdW-DF2, 0.19 eV (57%) in RPBE. An apparent activation energy of sticking is only a rough measure of the saddle's energy from the gas. RPBE has no dispersion term, so can put a state that dispersion binds, as it does a large adsorbed molecule, far too high. The methods' agreement is therefore also counted without it. A value “on a cluster” is a hybrid's on the slab, corrected to the named method on a cluster that is cut from it, and so isn't independent of that hybrid's."}], "members": [{"member": "(001)-2×1 with rebonded SB steps, at two neighbouring rebonded atoms at a step's foot (bare Si and bare Si)", "r²SCAN+rVV10": -0.7, "HSE06-D3(BJ)": -0.69, "rev-vdW-DF2": -0.81, "RPBE": -0.43}, {"member": "(001)-2×1 with unrebonded SB steps, at two neighbouring atoms of a step's edge (bare Si and bare Si)", "note": "Its own record lists a doubt.", "r²SCAN+rVV10": -0.89, "HSE06-D3(BJ)": -0.89, "rev-vdW-DF2": -0.99, "RPBE": -0.47}, {"member": "(001)-2×1, at the two atoms of one dimer (bare Si and bare Si)", "r²SCAN+rVV10": -0.78, "CCSD(T) on a cluster": -0.67, "HSE06-D3(BJ)": -0.75, "rev-vdW-DF2": -0.67, "RPBE": -0.35, "ωB97M-V on a cluster": -0.82}, {"member": "(110), at two bonded surface atoms (bare Si and bare Si)", "r²SCAN+rVV10": -0.96, "CCSD(T) on a cluster": -0.85, "HSE06-D3(BJ)": -0.89, "rev-vdW-DF2": -0.84, "RPBE": -0.42, "ωB97M-V on a cluster": -0.97}, {"member": "(111), at two neighbouring top atoms (bare Si and bare Si)", "note": "Its own record lists a doubt.", "r²SCAN+rVV10": -0.8, "HSE06-D3(BJ)": -0.77, "rev-vdW-DF2": -0.92, "RPBE": -0.49}], "agreement": {"margin": 0.03, "all methods but RPBE and CCSD(T) on a cluster and ωB97M-V on a cluster": {"on_each_member's_sign": {"agree": 5, "disagree": 0}, "on_each_pair's_order": {"agree": 5, "disagree": 3, "too_close_to_tell": 2}}, "all methods": {"on_each_member's_sign": {"agree": 5, "disagree": 0}, "on_each_pair's_order": {"agree": 4, "disagree": 3, "too_close_to_tell": 3}}, "HSE06-D3(BJ) against r²SCAN+rVV10": {"on_each_member's_sign": {"agree": 5, "disagree": 0}, "on_each_pair's_order": {"agree": 8, "disagree": 0, "too_close_to_tell": 2}, "mean_difference": 0.028, "mean_absolute_difference_as_percent_of_the_mean_size": 3.4, "mean_absolute_difference_in_changes_between_members_as_percent_of_their_mean_size": 25.4}, "rev-vdW-DF2 against r²SCAN+rVV10": {"on_each_member's_sign": {"agree": 5, "disagree": 0}, "on_each_pair's_order": {"agree": 5, "disagree": 3, "too_close_to_tell": 2}, "mean_difference": -0.02, "mean_absolute_difference_as_percent_of_the_mean_size": 13.6, "mean_absolute_difference_in_changes_between_members_as_percent_of_their_mean_size": 111.1}, "RPBE against r²SCAN+rVV10": {"on_each_member's_sign": {"agree": 5, "disagree": 0}, "on_each_pair's_order": {"agree": 4, "disagree": 3, "too_close_to_tell": 3}, "mean_difference": 0.394, "mean_absolute_difference_as_percent_of_the_mean_size": 47.7, "mean_absolute_difference_in_changes_between_members_as_percent_of_their_mean_size": 104.8}, "CCSD(T) on a cluster against r²SCAN+rVV10": {"on_each_member's_sign": {"agree": 2, "disagree": 0}, "on_each_pair's_order": {"agree": 1, "disagree": 0}, "mean_difference": 0.11, "mean_absolute_difference_as_percent_of_the_mean_size": 12.6, "mean_absolute_difference_in_changes_between_members_as_percent_of_their_mean_size": 0.0}, "ωB97M-V on a cluster against r²SCAN+rVV10": {"on_each_member's_sign": {"agree": 2, "disagree": 0}, "on_each_pair's_order": {"agree": 1, "disagree": 0}, "mean_difference": -0.025, "mean_absolute_difference_as_percent_of_the_mean_size": 2.9, "mean_absolute_difference_in_changes_between_members_as_percent_of_their_mean_size": 16.7}}}, {"quantity": "the reaction energy, in eV", "methods_and_checks": [{"for": ["(001)-2×1 with rebonded SB steps, at two neighbouring rebonded atoms at a step's foot (bare Si and bare Si)", "(001)-2×1 with unrebonded SB steps, at two neighbouring atoms of a step's edge (bare Si and bare Si)", "(111), at two neighbouring top atoms (bare Si and bare Si)"], "about": "Plane-wave PAW DFT on slabs in the DFT code, with no zero-point terms. A learned potential proposed the structures, r²SCAN+rVV10 converged them, and any other method is a single point on those. This sort of step missed our check against measurements. Against 3 measured activation energies of hydrides' and HCl's sticking on Si(001) and Ge(001), with zero-point terms added and the lowest of our mechanisms for each, r²SCAN+rVV10 was off by 0.33 eV on average (98% of their mean size), and too low in each. On the same structures the error was 0.26 eV (77%) in HSE06-D3(BJ), 0.21 eV (62%) in rev-vdW-DF2, 0.19 eV (57%) in RPBE. An apparent activation energy of sticking is only a rough measure of the saddle's energy from the gas. RPBE has no dispersion term, so can put a state that dispersion binds, as it does a large adsorbed molecule, far too high. The methods' agreement is therefore also counted without it."}, {"for": ["(001)-2×1, at the two atoms of one dimer (bare Si and bare Si)", "(110), at two bonded surface atoms (bare Si and bare Si)"], "about": "Plane-wave PAW DFT on slabs in the DFT code, with no zero-point terms. A learned potential proposed the structures, r²SCAN+rVV10 converged them, and any other method is a single point on those. This sort of step missed our check against measurements. Against 3 measured activation energies of hydrides' and HCl's sticking on Si(001) and Ge(001), with zero-point terms added and the lowest of our mechanisms for each, r²SCAN+rVV10 was off by 0.33 eV on average (98% of their mean size), and too low in each. On the same structures the error was 0.26 eV (77%) in HSE06-D3(BJ), 0.21 eV (62%) in rev-vdW-DF2, 0.19 eV (57%) in RPBE. An apparent activation energy of sticking is only a rough measure of the saddle's energy from the gas. RPBE has no dispersion term, so can put a state that dispersion binds, as it does a large adsorbed molecule, far too high. The methods' agreement is therefore also counted without it. A value “on a cluster” is a hybrid's on the slab, corrected to the named method on a cluster that is cut from it, and so isn't independent of that hybrid's."}], "members": [{"member": "(001)-2×1 with rebonded SB steps, at two neighbouring rebonded atoms at a step's foot (bare Si and bare Si)", "r²SCAN+rVV10": -2.95, "HSE06-D3(BJ)": -2.83, "rev-vdW-DF2": -2.86, "RPBE": -2.52, "ωB97M-V": -3.28}, {"member": "(001)-2×1 with unrebonded SB steps, at two neighbouring atoms of a step's edge (bare Si and bare Si)", "note": "Its own record lists a doubt.", "r²SCAN+rVV10": -2.9, "HSE06-D3(BJ)": -2.79, "rev-vdW-DF2": -2.84, "RPBE": -2.39}, {"member": "(001)-2×1, at the two atoms of one dimer (bare Si and bare Si)", "r²SCAN+rVV10": -2.81, "CCSD(T) on a cluster": -2.71, "HSE06-D3(BJ)": -2.65, "rev-vdW-DF2": -2.54, "RPBE": -2.22, "ωB97M-V on a cluster": -2.83}, {"member": "(110), at two bonded surface atoms (bare Si and bare Si)", "r²SCAN+rVV10": -2.91, "CCSD(T) on a cluster": -2.82, "HSE06-D3(BJ)": -2.73, "rev-vdW-DF2": -2.63, "RPBE": -2.25, "ωB97M-V on a cluster": -2.87}, {"member": "(111), at two neighbouring top atoms (bare Si and bare Si)", "note": "Its own record lists a doubt.", "r²SCAN+rVV10": -2.92, "HSE06-D3(BJ)": -2.8, "rev-vdW-DF2": -2.87, "RPBE": -2.49}], "agreement": {"margin": 0.03, "all methods but RPBE and CCSD(T) on a cluster and ωB97M-V on a cluster": {"on_each_member's_sign": {"agree": 5, "disagree": 0}, "on_each_pair's_order": {"agree": 5, "disagree": 0, "too_close_to_tell": 5}}, "all methods": {"on_each_member's_sign": {"agree": 5, "disagree": 0}, "on_each_pair's_order": {"agree": 4, "disagree": 0, "too_close_to_tell": 6}}, "HSE06-D3(BJ) against r²SCAN+rVV10": {"on_each_member's_sign": {"agree": 5, "disagree": 0}, "on_each_pair's_order": {"agree": 6, "disagree": 0, "too_close_to_tell": 4}, "mean_difference": 0.138, "mean_absolute_difference_as_percent_of_the_mean_size": 4.8, "mean_absolute_difference_in_changes_between_members_as_percent_of_their_mean_size": 60.0}, "rev-vdW-DF2 against r²SCAN+rVV10": {"on_each_member's_sign": {"agree": 5, "disagree": 0}, "on_each_pair's_order": {"agree": 5, "disagree": 0, "too_close_to_tell": 5}, "mean_difference": 0.15, "mean_absolute_difference_as_percent_of_the_mean_size": 5.2, "mean_absolute_difference_in_changes_between_members_as_percent_of_their_mean_size": 223.3}, "RPBE against r²SCAN+rVV10": {"on_each_member's_sign": {"agree": 5, "disagree": 0}, "on_each_pair's_order": {"agree": 5, "disagree": 0, "too_close_to_tell": 5}, "mean_difference": 0.524, "mean_absolute_difference_as_percent_of_the_mean_size": 18.1, "mean_absolute_difference_in_changes_between_members_as_percent_of_their_mean_size": 206.7}, "CCSD(T) on a cluster against r²SCAN+rVV10": {"on_each_member's_sign": {"agree": 2, "disagree": 0}, "on_each_pair's_order": {"agree": 1, "disagree": 0}, "mean_difference": 0.095, "mean_absolute_difference_as_percent_of_the_mean_size": 3.3, "mean_absolute_difference_in_changes_between_members_as_percent_of_their_mean_size": 10.0}, "ωB97M-V on a cluster against r²SCAN+rVV10": {"on_each_member's_sign": {"agree": 2, "disagree": 0}, "on_each_pair's_order": {"agree": 1, "disagree": 0}, "mean_difference": 0.01, "mean_absolute_difference_as_percent_of_the_mean_size": 1.0, "mean_absolute_difference_in_changes_between_members_as_percent_of_their_mean_size": 60.0}}}]}